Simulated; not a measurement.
{"formula": "Zn2Ge3O8", "space_group": "C2/m", "property": "vacancy", "of": {"defect": "Ge vacancy", "site": ["Ge", "2a", 0, 0, 0], "charge": 0}, "method": {"name": "r²SCAN supercell, relaxed in a fixed cell", "program": "dft", "known_error": "In 25 pure metals the vacancy's energy was 0.3 eV from the measured one on average and up to 1.1 eV off, and five vacancies other than O's in compounds with a gap were 0.2 to 1.1 eV too low; no alloy or metallic compound was checked, and of magnetic compounds only two oxides, whose O vacancies were 0.3 and 0.9 eV too high."}, "notes": ["It is in a supercell of 104 atoms that repeats every 11.4 Å.", "In the compound the chemical potential of Ge is at most its element's, and wherever it is lower, the vacancy costs less by as much.", "Only the neutral defect was calculated, though in a crystal with a gap a charged one may cost less.", "An element's sites are numbered in the order in which the structure lists them.", "The remaining notes are on the crystal's structure and ground state.", "The gap in r²SCAN is typically 20 to 30% too narrow, by our tests."], "caution": "Some of these results are doubtful; see the notes after them.", "values": {"formation_energy_with_its_atom_put_in_its_element_eV": 9.86, "element_as": "Ge (space group Fd-3m)", "change_of_net_moment_muB": 0.0}, "structure": {"cell": {"a": 9.794, "b": 5.693, "c": 4.926, "beta": 101.47}, "sites": [["Zn", "4i", 0.2929, 0, 0.9027], ["Ge", "2a", 0, 0, 0], ["Ge", "4h", 0, 0.2578, 0.5], ["O", "4i", 0.0993, 0, 0.3664], ["O", "4i", 0.3944, 0, 0.6006], ["O", "8j", 0.1137, 0.2261, 0.8645]], "relaxed_in": "r²SCAN", "starting_structure": "a calculated one from the Alexandria database"}, "ground_state": {"method": "r²SCAN", "program": "dft", "energy_above_hull_meV_per_atom": 34, "magnetic_order": "none"}, "notes_on_the_results": {"notes": ["Those differ slightly, which adds to the error of any difference between the runs, and can by itself fail a check.", "Of the sites that DFT relaxed, the cheapest is Ge1. With no atom moved, it would take 12.92 eV in a run without spin, and perhaps far less with spin.", "Relaxing moves the nearest atoms: 6 O by between 1.11 Å inwards and 0.26 Å outwards. That counts only the distance from the site, and the whole move is up to 1.67 Å. The distances that shorten by 0.4 Å or more, to under 3.6 Å, are 2 O–O from 2.82 to 1.46 Å, 1 Ge–O from 3.53 to 2.44 Å, 1 Ge–O from 4.47 to 2.91 Å, 1 O–Zn from 4.54 to 3.12 Å, 1 O–O from 3.82 to 2.61 Å and 1 O–O from 4.85 to 3.24 Å.", "The crystal's gap in r²SCAN is 2.91 eV, and the vacancy leaves no level deep in it, and no free electrons or holes. Its filled levels lie up to about 0.2 eV above the valence band.", "A learned potential (PET-OMat) gave DFT its first guess. It also pushed the atoms around this vacancy to look for other minima, and the lowest that it reached in that way led DFT to a higher form. Eight further starting structures for DFT, on one of the sites, had a new bond or two between the vacancy's anions, or one anion moved into the empty site. One of the second kind gave the lowest form. Such a starting structure might lower another site too. Also relaxed: Ge1 from a starting structure with an anion in the empty site, 0.14 eV higher (its largest move is O's 1.76 Å and its shortest new contact is O–O at 1.46 Å); Ge1 from a pushed guess, 0.15 eV higher (its largest move is O's 0.82 Å and its shortest new contact is O–O at 1.22 Å); Ge1 from a starting structure with bonded anions, 0.30 eV higher (its largest move is O's 1.63 Å, its shortest new contact is O–O at 1.43 Å and its highest filled level lies about 0.5 eV above the valence band); Ge1 from its first guess, 0.42 eV higher; Ge1 from a starting structure with bonded anions, 0.56 eV higher; Ge1 from a starting structure with bonded anions, 0.88 eV higher; Ge1 from a starting structure with bonded anions, 1.39 eV higher; Ge1 from a starting structure with bonded anions, 1.50 eV higher. A further site was relaxed only with that potential, which can't rule out Ge2.", "The remaining notes are on the crystal's structure and ground state.", "Another structure of this formula, one from the Materials Project in space group P4_332, lies 28 meV per atom below the crystal."]}, "run_times": {"this_property": ["The learned potential PET-OMat, relaxations of a supercell with a vacancy (103 atoms, 2 defect positions): 69 s on 16 vCPUs (AMD EPYC).", "r²SCAN relaxation in a fixed cell, 18 runs (9 k-points): from 27 s (103 atoms, 6 steps) to 3.9 min (103 atoms, 22 steps) on 16 vCPUs, summing to 28 min.", "r²SCAN single point, 32 runs (103 atoms): from 17 s (9 k-points) to 86 s (9 k-points, spin-polarised) on 16 vCPUs, summing to 29 min.", "r²SCAN single point, 2 runs (13 atoms): 14 s (72 k-points) and 21 s (128 k-points) on 4 vCPUs (AMD EPYC).", "r²SCAN single point, 3 runs (103 atoms, 9 k-points, spin-polarised): 6.4 to 10 min each on 16 vCPUs (AMD EPYC), summing to 23 min.", "Together these used 22 vCPU-hours.", "Its runs, timed or not, include those on the perfect crystal, but not any shared ones behind its element's energy."]}}